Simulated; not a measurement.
{"formula": "Cu3TaSe2S2", "space_group": "Cmm2", "property": "band gap under pressure", "method": {"name": "r²SCAN, from cells of slightly less and more volume with the shape and atoms relaxed, at 0 K", "program": "dft", "known_error": "In our tests of r²SCAN on nine mostly stiff crystals without moments, the gap's dE/d ln V was on average 1.0 eV from the measured one and its dE/dP 7 meV per GPa, though a soft crystal's error per GPa can be many times that."}, "notes": ["The slopes leave out spin–orbit coupling, which can change them.", "The remaining notes are on the crystal's structure and ground state.", "r²SCAN puts Cu's and Ag's filled d levels too high, so such a compound's gap is typically 0.6 to 1.1 eV too narrow, and can close."], "caution": "Some of these results are doubtful; see the notes after them.", "values": {"gap_slope_with_pressure_meV_per_GPa": -15.7, "gap_slope_with_log_volume_eV": 0.64, "least_direct_gap_slope_with_log_volume_eV": 0.96, "hydrostatic_bulk_modulus_GPa": 40.4}, "structure": {"cell": {"a": 7.772, "b": 8.015, "c": 5.574}, "sites": [["Cu", "2a", 0, 0, 0], ["Cu", "4c", 0.25, 0.25, 0.4826], ["Ta", "2a", 0, 0, 0.4961], ["Se", "4d", 0.258, 0, 0.7446], ["S", "4e", 0, 0.2335, 0.2534]], "relaxed_in": "r²SCAN", "starting_structure": "a calculated one from the Materials Project"}, "ground_state": {"method": "r²SCAN", "program": "dft", "energy_above_hull_meV_per_atom": 0, "band_gap_eV": 1.88, "band_gap_with_spin_orbit_eV": 1.85, "magnetic_order": "none"}, "notes_on_the_results": {"notes": ["With 2% less and more volume (steps of 0.02 in ln V), and the shape and atoms relaxed, the pressure changes by +0.84 and −0.77 GPa, which is a bulk modulus of 40.4 GPa. Each 1% of volume changes a by 0.29%, b by 0.37% and c by 0.34%.", "The r²SCAN gap changes by −14 meV when squeezed and by +12 meV when stretched, so dE/d ln V is 0.64 eV and dE/dP is −15.7 meV per GPa.", "The least direct gap changes by −20 meV when squeezed and by +18 meV when stretched, so its dE/d ln V is 0.96 eV and its dE/dP is −23.6 meV per GPa.", "A slope of under 1 eV in the volume is within the method's error, so even its sign is unsure."]}, "run_times": {"this_property": ["r²SCAN relaxation in a fixed cell, 6 runs (8 atoms, 240 k-points): from 11 s (1 step) to 22 s (5 steps) on 16 vCPUs (AMD EPYC), summing to 93 s.", "r²SCAN single point with band energies, 3 runs (8 atoms, 48 k-points): from 13 s (bands at 48 k-points) to 15 s (bands at 42 k-points) on 4 vCPUs (AMD EPYC), summing to 42 s.", "Together these used 28 vCPU-minutes."]}}